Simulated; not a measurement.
{"what": "the C 1s, Ta 4f, Al 2p and N 1s XPS lines at a defect", "defect": "C in place of O", "place": "2.1 Å from the electrode's outer plane at interface 1", "stack": "amorphous Al₂O₃ between TaN(001) electrodes with 4.8 more O per nm²", "series": ["XPS lines: Impurities in place of O at interface 1, in a stack of amorphous Al₂O₃ between TaN(001) electrodes with 4.8 more O per nm², by the element", "XPS lines: C in place of O at the interface, for amorphous Al₂O₃ between electrodes, by the electrode"], "model": "The clean cell has 327 atoms and an area of 126 Å², with sides of 11.2 and 11.2 Å. It repeats the electrode and the oxide with no vacuum, so it's a shorted capacitor with two interfaces, whose outer planes of metal are 19.5 Å apart. The electrode is 5 atomic planes of stoichiometric rock-salt TaN(001). It has r²SCAN's lattice. The oxide has 6 O atoms beyond its formula for each interface. So thin a glass lies partly in layers along the electrodes. In r²SCAN this glass's bands lie about 0.4 eV higher in its middle than near its faces, which a charged defect feels. The learned potential PET-MAD melted the oxide and cooled it over 19 ps to its bulk's density, with springs that kept the electrode whole and the layers from mixing. r²SCAN took the lowest of 3 such stacks, tried 28 local disturbances on it (none of the last round lowered it by over 0.06 eV), and relaxed its atoms and period. It is one model, and a real interface has many structures. A barrier comes from a straight line through the oxide's inner potentials, extended towards the metal, though in a glass they can bend. ", "method": "XPS binding energies by ΔSCF in VASP 6.6.1, with plane waves to 420 eV and PAW potentials, in the meta-GGA r²SCAN, the meta-GGA LAK and the GGA PBEsol, each self-consistent. A binding energy is the total energy with one core electron taken from one atom, less the ground state's, with the atoms held. The valence electrons relax about the hole. The hole is spherical and has no spin, and the other core electrons are frozen, so there are no multiplets, spin–orbit splittings, satellites or widths. The structures were relaxed beforehand in our DFT code's r²SCAN. The runs have the one k-point (¼, ¼, 0), 0.2 eV of Gaussian smearing and no spin. The electron goes to the Fermi level, so the cell stays neutral. The hole's periodic images are removed by this study's own model of a Gaussian charge between grounded plates, with the oxide's calculated optical permittivity. The metal's electrons screen the hole, partly on its own atom, whose gain is counted in the bands within about 1 eV of the Fermi level. Holes are made only in the metal and within about 5.5 Å of it, since in so small a cell a further one and its images can pull the oxide's conduction band down to the Fermi level. The defect has the lowest form that a search found near its site, from starts that were built by rule or proposed by learned potentials. It's named as it was built, and its bonds show what it became. Only a few of the added and near atoms have a hole. Most near ones were picked for a bond to an added atom or for the largest change of their potential in our DFT code, so they aren't typical. The Fermi level sets its charge. Its own images are removed by that model too, with the static permittivity and a charge that is fitted to the far atoms' levels. The PAW files are Al_GW, C, N, O and Ta_sv_GW. Where mixing didn't settle, a run went on by direct minimisation, and any error from FEXCP is that first try's.", "known_errors": "Against measurements, this study's HSE06 values (r²SCAN's at metals) were off on average by 0.32 eV (28.4%) in 55 shifts of atoms at interfaces or defects (with the right sign in 50 of the 51 of 0.3 eV or more), 0.33 eV (12.1%) in 16 shifts between layers (with the right sign in 16 of the 16 of 0.3 eV or more) and 0.42 eV (42% of a typical shift of 1 eV) in 38 lines counted from another element's or from a metal's Fermi level. Our marks are 25% with nine right signs in ten for each of the first two groups, and 0.5 eV for the third. By those, the first misses. Without GeO₂'s values, whose miss led us to change Ge's PAW file, the first group was 0.29 eV (26.6%) off, and the first misses. 49 more measured values have no calculated one. A measured peak's assignment to a bonding is itself often inferred, and some were measured on another shell, as Ga's and Ge's 3d. As a test of the frozen core, HSE06's shifts between gas molecules were set against all-electron ΔSCF in PySCF: C 1s was, on average over 6 shifts, 0.09 eV (2%) off, mostly too large; Ta 4f was, in one shift, 0.02 eV (1%) too small; Al 2p was, on average over 2 shifts, 0.15 eV (12%) off; N 1s was, on average over 5 shifts, 0.07 eV (2%) off. The oxide's binding energies include this model's interface dipole, and are probably too high: against 18 measurements, such stacks' barriers for electrons in our DFT code's HSE06 were 0.8 eV off on average (25%) with oxidised interfaces and 1.3 eV (42%) with stoichiometric ones, mostly too low. In r²SCAN, in two stacks on Ru, a 4 × 4 mesh of k-points lowered the metal's line by 0.12 to 0.13 eV, which can be most of a metal atom's shift, and six of the oxide's by up to 0.06 eV (6% of a shift of 1 eV). In four stacks, twice the area moved eight of the oxide's lines by −0.07 to +0.12 eV. It raised most those whose hole draws part of an electron into the oxide, as happens where the barrier is low. ", "notes": ["In r²SCAN this glass's bands lie about 0.4 eV higher in its middle than near its faces, which a charged defect feels. "], "conventions": "A shift is positive where the binding energy is higher, and counts from a layer's mean line in the clean stack: Ta 4f and N 1s from that of the electrode and Al 2p from that of the amorphous Al₂O₃. A mean line is that of the layer's regular inner atoms, with their mean initial state and the mean screening of up to three of them. In the oxide they are those 3 to 5.5 Å from the metal, which screens them more than it would a thick film, and so unevenly that this zero is uncertain by a few tenths of an eV. A shift's initial-state part is that of the core's Kohn–Sham level in the ground state, and its final-state part is the rest, which comes from how the hole is screened. Each binding energy is calculated as a difference from the same line in a gas, and put on an absolute scale by the measured C 1s at 290.91 eV in CH₄ (as given in Huang, J. Chem. Theory Comput., 20, 7990, 2024), Al 2p at 79.33 eV in Al(C₅H₇O₂)₃ (as given in Schaaf, Lawrence Berkeley Laboratory preprint LBL-4176, 1975, on an old scale that is probably about 0.2 eV low) and N 1s at 405.56 eV in NH₃ (as given in Huang, J. Chem. Theory Comput., 20, 7990, 2024). A shift uses no measured value. Bader charges are our DFT code's, in r²SCAN, without the hole. Atoms keep their numbers in the clean stack. A depth counts from the plane that divides two layers, which an interface's own atoms can lie on either side of. Added atoms follow the last. A change is an atom's binding energy with the defect, less its own in the clean stack. Places in Å count from the defect's centre, with z across the layers.", "mean_lines_of_the_clean_stack": [{"line": "Ta 4f", "layer": "electrode", "inner_atoms": 13, "of_which_a_hole_counts_in_the_mean": 1, "shift_eV": "the zero", "Ta 4f binding energy from the Fermi level, less that of gaseous TaF₅ from the vacuum, eV": {"r²SCAN": -11.74, "LAK": -11.65, "PBEsol": -11.28}, "standard_deviation_of_their_initial_state_shifts_in_PBEsol_eV": 0.23}, {"line": "N 1s", "layer": "electrode", "inner_atoms": 13, "of_which_a_hole_counts_in_the_mean": 1, "shift_eV": "the zero", "N 1s binding energy from the Fermi level, eV": {"r²SCAN": 398.15, "LAK": 398.1, "PBEsol": 398.43}, "standard_deviation_of_their_initial_state_shifts_in_PBEsol_eV": 0.1}, {"line": "Al 2p", "layer": "amorphous Al₂O₃", "inner_atoms": 25, "of_which_a_hole_counts_in_the_mean": 3, "shift_eV": "the zero", "Al 2p binding energy from the Fermi level, eV": {"r²SCAN": 75.4, "LAK": 75.5, "PBEsol": 75.38}, "standard_deviation_of_their_initial_state_shifts_in_PBEsol_eV": 0.35, "part of the line that is screening by the other layers, in the continuum model, eV": -0.56}], "the_same_atoms_in_the_clean_stack": [{"atom": "Ta128", "place": "in the electrode's outer plane at interface 1", "bonds_angstrom": {"O190": 1.971, "N127": 2.059, "N121": 2.06, "N120": 2.211, "N98": 2.295, "N108": 2.347}, "bader_charge": 2.4, "Ta 4f shift, eV": {"r²SCAN": 0.65, "LAK": 0.7, "PBEsol": 0.49}, "parts_of_PBEsol's_shift_eV": {"initial_state": 0.38, "final_state": 0.11}, "Ta 4f binding energy from the Fermi level, less that of gaseous TaF₅ from the vacuum, eV": {"r²SCAN": -11.09, "LAK": -10.95, "PBEsol": -10.79}}, {"atom": "Al217", "place": "3.9 Å into the amorphous Al₂O₃ from the electrode's outer plane at interface 1", "bonds_angstrom": {"O190": 1.877, "O143": 1.925, "O219": 1.938, "O254": 1.979, "O197": 1.988, "O304": 2.047}, "bader_charge": 2.6, "Al 2p shift, eV": {"r²SCAN": 0.22, "LAK": 0.26, "PBEsol": 0.17}, "parts_of_PBEsol's_shift_eV": {"initial_state": 0.27, "final_state": -0.1}, "Al 2p binding energy from the Fermi level, eV": {"r²SCAN": 75.63, "LAK": 75.75, "PBEsol": 75.55}, "its_gain_of_electrons_with_the_hole_in_r²SCAN": 0.0}, {"atom": "N121", "place": "in the electrode's outer plane at interface 1", "bonds_angstrom": {"Ta128": 2.06, "Ta125": 2.084, "Ta129": 2.135, "Ta124": 2.174, "Ta101": 2.25}, "bader_charge": -1.76, "N 1s shift, eV": {"r²SCAN": -0.09, "LAK": -0.05, "PBEsol": -0.16}, "parts_of_PBEsol's_shift_eV": {"initial_state": -0.17, "final_state": 0.01}, "N 1s binding energy from the Fermi level, eV": {"r²SCAN": 398.06, "LAK": 398.05, "PBEsol": 398.27}}], "with_the_defect": [{"place": "2.1 Å into the amorphous Al₂O₃ from the electrode's outer plane at interface 1", "new_bonds_angstrom": {"Ta128–C328": 1.82, "Al200–C328": 2.1, "Al217–C328": 1.94}, "broken_bonds_angstrom": {"Al200–O319": 2.36}, "atoms_with_a_hole": [{"atom": "C328", "which": "added", "place": "2.1 Å into the amorphous Al₂O₃ from the electrode's outer plane at interface 1", "bonds_angstrom": {"Ta128": 1.824, "Al217": 1.936, "Al200": 2.105}, "bond_angles_degrees": [93, 94, 172], "bader_charge": -1.83, "C 1s binding energy from the Fermi level, eV": {"r²SCAN": 280.78, "LAK": 280.72, "PBEsol": 281.22}, "its_gain_of_electrons_with_the_hole_in_r²SCAN": -0.02}, {"atom": "Ta128", "which": "bonded to the added C", "place": "0.3 Å outside the electrode's outer plane at interface 1", "bonds_angstrom": {"C328": 1.824, "N127": 2.138, "N121": 2.16, "N120": 2.205, "N108": 2.238, "N98": 2.669}, "bader_charge": 2.12, "Ta 4f shift, eV": {"r²SCAN": -0.74, "LAK": -0.72, "PBEsol": -0.8}, "parts_of_PBEsol's_shift_eV": {"initial_state": -1.26, "final_state": 0.46}, "Ta 4f binding energy from the Fermi level, less that of gaseous TaF₅ from the vacuum, eV": {"r²SCAN": -12.48, "LAK": -12.36, "PBEsol": -12.08}, "change_eV": {"r²SCAN": -1.39, "LAK": -1.41, "PBEsol": -1.29}, "parts_of_PBEsol's_change_eV": {"initial_state": -1.64, "final_state": 0.35}}, {"atom": "Al217", "which": "bonded to the added C", "place": "4.0 Å into the amorphous Al₂O₃ from the electrode's outer plane at interface 1", "bonds_angstrom": {"O304": 1.926, "C328": 1.936, "O219": 1.941, "O143": 1.969, "O254": 2.07, "O197": 2.134}, "bader_charge": 2.56, "Al 2p shift, eV": {"r²SCAN": -0.87, "LAK": -0.88, "PBEsol": -0.85}, "parts_of_PBEsol's_shift_eV": {"initial_state": -0.44, "final_state": -0.41}, "Al 2p binding energy from the Fermi level, eV": {"r²SCAN": 74.53, "LAK": 74.62, "PBEsol": 74.53}, "its_gain_of_electrons_with_the_hole_in_r²SCAN": 0.0, "change_eV": {"r²SCAN": -1.09, "LAK": -1.13, "PBEsol": -1.03}, "parts_of_PBEsol's_change_eV": {"initial_state": -0.71, "final_state": -0.32}}, {"atom": "N121", "which": "3.0 Å from the defect's centre", "place": "in the electrode's outer plane at interface 1", "bonds_angstrom": {"Ta129": 2.099, "Ta124": 2.13, "Ta128": 2.16, "Ta101": 2.18, "Ta125": 2.199}, "bader_charge": -1.75, "N 1s shift, eV": {"r²SCAN": -0.54, "LAK": -0.54, "PBEsol": -0.53}, "parts_of_PBEsol's_shift_eV": {"initial_state": -0.53, "final_state": 0.0}, "N 1s binding energy from the Fermi level, eV": {"r²SCAN": 397.61, "LAK": 397.56, "PBEsol": 397.89}, "change_eV": {"r²SCAN": -0.45, "LAK": -0.49, "PBEsol": -0.38}, "parts_of_PBEsol's_change_eV": {"initial_state": -0.37, "final_state": -0.01}}], "near_atoms_angstrom": {"C328": [0.0, 0.0, 0.0], "Ta128": [-0.04, -0.09, -1.82], "Al217": [-0.22, 0.12, 1.92], "Al200": [2.02, 0.6, 0.05], "O197": [1.9, 0.39, 1.82], "O254": [-0.05, -1.94, 1.97], "O318": [1.56, 2.42, -0.14], "O143": [-0.56, 2.06, 2.03], "O319": [2.4, -1.73, -0.02], "N121": [-0.39, 2.02, -2.13], "N120": [2.1, 0.34, -2.07], "O219": [-2.11, -0.27, 2.11], "N127": [-2.13, -0.43, -2.18], "Al236": [1.6, -2.21, 1.48], "O238": [-2.58, 1.74, -0.17], "N108": [0.41, -2.25, -2.22], "O192": [-1.78, -2.66, -0.02]}, "PBEsol's initial-state changes of the near atoms' lines, with no hole, eV": {"Ta128 4f": -1.64, "Al217 2p": -0.71, "Al200 2p": -0.13, "O197 1s": -0.33, "O254 1s": -0.13, "O318 1s": 0.11, "O143 1s": -0.01, "O319 1s": 0.18, "N121 1s": -0.37, "N120 1s": 0.09, "O219 1s": -0.18, "N127 1s": -0.25, "Al236 2p": 0.01, "O238 1s": 0.16, "N108 1s": 0.03, "O192 1s": 0.09}}], "agreement_of_the_functionals_on_the_changes": {"margin": 0.1, "all methods": {"on_each_atom's_sign": {"agree": 3, "disagree": 0}, "on_each_pair's_order": {"agree": 3, "disagree": 0}}, "LAK against r²SCAN": {"on_each_atom's_sign": {"agree": 3, "disagree": 0}, "on_each_pair's_order": {"agree": 3, "disagree": 0}, "mean_difference": -0.0333, "mean_absolute_difference_as_percent_of_the_mean_size": 3.4, "mean_absolute_difference_in_changes_between_atoms_as_percent_of_their_mean_size": 2.1}, "PBEsol against r²SCAN": {"on_each_atom's_sign": {"agree": 3, "disagree": 0}, "on_each_pair's_order": {"agree": 3, "disagree": 0}, "mean_difference": 0.0767, "mean_absolute_difference_as_percent_of_the_mean_size": 7.8, "mean_absolute_difference_in_changes_between_atoms_as_percent_of_their_mean_size": 4.3}}, "median minutes for one hole on 32 CPUs, with each functional starting from the last one's orbitals": {"PBEsol": 11.2, "r²SCAN": 7.8, "LAK": 6.4}, "run_times": ["single points of the ground state in VASP, in PBEsol, then r²SCAN, then LAK, 2 runs (327 atoms): 1,024 to 1,446 s each on 32 vCPUs (AMD EPYC, Intel Xeon).", "single points with a core hole in VASP, in PBEsol, then r²SCAN, then LAK, 12 runs (327 atoms): 841 to 5,233 s each on 32 vCPUs (AMD EPYC, Intel Xeon)."]}